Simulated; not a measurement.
{"film": "W", "face": "W(110)", "precursor": "WCl6", "co_reactants": ["O2", "H2"], "about": "A calculated cycle of thermal atomic layer deposition (ALD), in growth on one face of the film itself, so it says nothing of nucleation on another material. Its values are calculated, and use a measurement only where they say so. The precursor and the process may never have been tried, and volatility wasn't calculated. * marks an adsorbed species, (g) a gas and (s) a solid. Formulas show which atoms are joined, and no multiple bonds.", "caveat": "In rev-vdW-DF2's tests of this slab with Cl, CO and an adatom, a finer k-mesh than the energies' moved an energy of adsorption by up to 0.04 eV (2.1%), a wider cell (where the site was the same) by 0.010 eV (0.5%), and more held layers by 0.02 eV (0.8%), where the percentages are of those energies' mean size.", "series": ["Thermal ALD on W(110) with O2 and then H2, in which the metal's precursor changes", "Thermal ALD on W(110) from WCl6, in which the co-reactant changes", "Thermal ALD from WCl6 and O2 and then H2, in which the film or its face changes"], "conditions": "WCl6 at 10 Pa for 2 s, then O2 at 100 Pa for 10 s, then H2 at 100 Pa for 10 s, each followed by 5 s in vacuum.", "method": {"slab": "The slab was cut from the crystal at rev-vdW-DF2's lattice (a = 3.172 Å), and is 6.7 Å thick, with its lowest 50% of atoms held.", "dft": "Plane-wave PAW DFT in our DFT code. Each adsorbed fragment and each step was calculated alone on a slab about 11 to 14 Å wide. Learned potentials proposed poses and paths, and rev-vdW-DF2 gave the structures and the adsorbates' harmonic vibrations. r²SCAN+rVV10, optB88-vdW and RPBE are single points on those. optB88-vdW is close kin to rev-vdW-DF2, so their agreement shows little. RPBE has no dispersion, and can leave a molecule unbound on those structures, which acts as a false barrier to its landing, so its kinetics means little for bulky precursors.", "network": "The steps were listed by rule: the loss of each ligand, the scissions of small fragments, chosen transfers of H and of ligands, and the ways to volatile products. A step outside that list may be faster. A metal complex or silane that any of our cycles doses is taken only in the pose in which it lands, even where a step makes it on the face. Some have a form that is lower by 0.2 to about 2 eV, so such a step can be far too slow.", "rates": "Harmonic transition-state theory, on the adsorbates' own modes less a saddle's lowest, with those under 50 cm⁻¹ raised to that, and ideal gases with their full entropy. There's no tunnelling, and equivalent paths count once. Diffusion and a molecule's landing in its adsorbed state are assumed to have no barrier. An atom joins or leaves a solid, with no barrier, as a bare adatom. On a flat face a lone one usually lies well above the solid, so the last ligand may leave more easily at a real step or island. A metal atom can also do so with one of the face's O, as at a kink, and in a further run with one halogen. Either can give etching, which may or may not be real. Where DFT's layers of a compound film's own elements, or of Al or Zn, gather into islands, atoms also pass straight between those and the solids, which can speed etching as well as growth, though a step's values are a lone adatom's. Other atoms first have to leave theirs.", "simulation": "Our own mean-field rate equations, with 15 sites a nm² and nothing fitted to measurements, ran from the clean face for up to 100 cycles. Residues can go on building up for thousands, so even a growth that isn't marked as still changing may later fall, or stop. By-products never return, one with a metal, Si or B but no C or H leaves no faster than its vapour pressure in that functional allows (where it isn't also a reactant, and the calculated solids and 100 Pa of O2 can make it up; RPBE's is often many powers of ten above the others', and can give false etching), and the face keeps its structure. In a cycle, residues stay on top and block the face, and a solid that their chemical potentials favour is only noted. The precursor was also run by itself, on the steps that all its cycles on this face share, and once more with its metal's carbides, nitrides, oxides and phosphides free to grow and one atomic layer of the film within reach. Any carbon of its own can also become graphite, with no barrier, in a third such run, and in no other. In those three its own O, and its N except on a nitride, are crowded as its other fragments are. No other solid has a surface of its own, so the model can miss the growth of an oxide that ends a real window. The cycles ended sooner only where they repeated exactly, or were very slow to integrate. Any others are marked as still changing if their deposit varied by over 5% plus 0.005 atoms a nm² in the last 30, unless they swing. A swing's mean can depend on the time steps. Bare foreign adatoms that are under 1e-20 a site name no solid, unless the face also holds islands of them, or bare carbon chains.", "crowding": "A fragment's binding weakens as in DFT's layers of it, or of one with the same two or more atoms other than H, and steeply beyond the densest, which a small cell can make too sharp for a large ligand. Any other, and NH3, is raised by the layer's spreading pressure times its van der Waals footprint, and if it's volatile by at most its binding. Any attraction in DFT's layers is left out, unless single atoms gather into islands. A gas with a calculated vapour pressure counts as volatile above 1e-4 Pa, a sharp switch that can itself start or stop the growth. Only this cycle's own layers lend their curves, so another cycle on this face may crowd the same fragment differently. A molecule that may lie on top of the layer takes almost no room, so one that evaporates slowly can pile up past a layer. A metal complex's saddle is raised as its reactants are, and any other by the mean of its two sides. There are no hydrogen bonds between unlike species, so NH3 and H2O are hindered too much. In 5678 of our rev-vdW-DF2 calculations of a fragment or a saddle in a layer of another, made after this rule was chosen, the mean rise was 0.52 eV, and 0.80 eV by this rule, whose mean error was 0.50 eV (77% of the rises' mean size). 40% of those layers were of O, CO, Cl or F, and 75% on pure metals. A full layer can jam, since a step's products need their whole size in it, which can give a false lack of growth. Growth can be very sensitive to those sizes: making one residue 7% smaller cut one cycle's a hundredfold, and giving fragments that differ only in H their own sizes, in place of one, moved some onsets by over 200 K, in several functionals alike. The model also assumes that H crowds only H, that bare metal atoms crowd only each other, that a co-reactant's own O, N, halogen, Si, B, Al or Zn species crowd only each other (but for O beside a halide or oxide precursor), and that all the rest crowd each other. In DFT's layers those groups do crowd each other. The assumption stands in for a real layer's defects and for reactions on top of it, so the groups' amounts can add up to more than a real face holds. One further run has a single group."}, "checks_against_measurements": ["This model missed our pass mark against published processes (70% of each outcome right, and temperatures within 50 K, better than guessing their median and 75% in order). So did an earlier version, whose cases guided its changes. It ran at its own doses, on flat faces, and is fitted to no case, but wasn't built blind to any. Growth counted, self-limited or not, at any temperature that the paper tried, unless one foreign solid stayed favoured. The figures are rev-vdW-DF2's. Its new cases are too few for a pass. Of 6 processes that grew the metal, it grew it in 3, but all of those are just old cases with one more dose. In 6 that grew an oxide or a nitride, it grew no metal, but nothing else either. For 7 precursors, its temperatures of decomposition were a mean 219 K from the published ones (42% of the absolute temperature; +162 K with its sign), or 120 K (23%; +40 K) if their carbon can become graphite, against 85 K for guessing their median. Many of the published ones are only upper bounds, and one is disputed. On the old cases, which are no test of the changes, it grew the metal in 19 of the 24 that did (RPBE in 4, and rev-vdW-DF2 in 2 if every adsorbate crowds every other), and wrongly in 3 of the 11 that didn't. It was off by 78 K (16%; +58 K) in 18 lowest reported temperatures of growth, against 47 K for guessing, and by 267 K (50%; +255 K) in 8 of decomposition, or 126 K (24%; +37 K) with graphite, against 86 K. Temperatures outside 50 to 650 °C count as those ends, and without graphite 9 of the 15 precursors didn't decompose below 650 °C. Most of the processes that grew the metal burn the ligands of Ru, Rh or Ir, and none confirms the model's growth from a chloride, or of a silicide or an aluminide.", "The model also missed our pass mark on published processes for Co, Cu, Ni, Pt, W and four nitrides, with no silicide or aluminide among them. They were listed beforehand, but the model was then changed after runs on closely related cycles, and a few weren't calculated. In rev-vdW-DF2 it grew the metal in 13 of 15 that did (7 if every adsorbate crowds every other, and 4 in RPBE), though two of those were only a Cu precursor's own decomposition. The count stayed at 13 until more of nitrogen's steps were added, which made it 14, but that came after these results had been seen, so the gain is no test. It grew the metal in just 2 of 12 more that had been set aside as poorer tests. It grew a conducting nitride in 2 of 10 that did, and only from 450 °C. Of 28 that gave an oxide, another nitride or nothing, it wrongly grew the conductor in 11 (4 with that crowding), and nothing in 14. With O₂ or O₃ as the only co-reactant, all 12 processes of Co, Cu, Ni and W really gave oxides, but it gave the metal in 7. It was off by a mean 122 K (23% of the absolute temperature; +89 K with its sign) in 11 lowest reported temperatures of growth, most of all on the nitrides, against 79 K for guessing their median. In 11 temperatures of decomposition, many only bounds and none on Cu or Ni, it was off by 264 K (51%; +264 K), or 135 K (26%; +84 K) with graphite, against 66 K. Those figures count as 650 °C the 2 that didn't grow below that, and the 7 that didn't decompose (1 with graphite).", "Against the tabulated enthalpies of 26 whole reactions of 12 precursors (halides, carbonyls and RuO₄), for each molecule of precursor, the mean absolute error was 1.57 eV (47% of the mean size) in rev-vdW-DF2, 1.59 (47%) in r²SCAN+rVV10, 1.94 (57%) in optB88-vdW and 1.76 (52%) in RPBE. Every one was too far uphill in every method, so the methods' spread doesn't show this error. VASP repeated three of them in all but RPBE, and was a further 0.05 to 0.36 eV uphill (2% to 13% of the error). In rev-vdW-DF2, 93 differences between them of over 0.3 eV (5.1 on average) were 15% off, and 95% had the right sign. So rev-vdW-DF2 missed our pass mark (0.5 eV and 15%). For 3 that burn two precursors' ligands, the mean absolute error was 5.53 eV (8.9% of the mean size) in rev-vdW-DF2, 4.46 (7.1%) in r²SCAN+rVV10, 5.67 (9.1%) in optB88-vdW and 4.88 (7.8%) in RPBE. So rev-vdW-DF2 missed our pass mark (the same).", "Against 15 barriers of small molecules on Ru, Rh, Ir and NiAl, derived from measurements (three are those of functionals that match molecular beams, one of them RPBE), the mean absolute error was 0.41 eV (46% of the mean size) in rev-vdW-DF2, 0.50 (55%) in r²SCAN+rVV10, 0.35 (39%) in optB88-vdW and 0.16 (18%) in RPBE. On average rev-vdW-DF2 put the 7 from the gas 0.56 eV (77%) too low, the 5 splittings on the surface 0.29 eV (31%) too low and the 3 recombinations 0.28 eV (22%) too high. In rev-vdW-DF2, 29 differences between them of over 0.2 eV (0.87 on average) were 58% off, and 86% had the right sign. So rev-vdW-DF2 missed our pass mark (0.2 eV and 25%, with differences under 50% off and 85% right in sign). RPBE met it. Trends between faces are barely tested. No measured case had a halogen, a precursor or a large ligand, or was on Mo or a silicide.", "Against 9 binding energies of H, O and small molecules on Ru, Rh and Ir, derived from measurements, the mean absolute error was 0.33 eV (29% of the mean size) in rev-vdW-DF2, 0.49 (43%) in r²SCAN+rVV10, 0.33 (29%) in optB88-vdW and 0.29 (25%) in RPBE. In rev-vdW-DF2, all of them were too strong. RPBE's error is mostly that of NH₃ and two alkanes, which it binds too weakly or not at all. In rev-vdW-DF2, 7 differences between them of over 0.2 eV (0.61 on average) were 25% off, and 100% had the right sign. So rev-vdW-DF2 missed our pass mark (0.2 eV and 25%, with differences under 50% off and 85% right in sign). Trends between faces are barely tested. No measured case had a halogen, a precursor or a large ligand, or was on Mo or a compound."], "this_network": {"fragments": 25, "steps": {"with a saddle": 26, "with no saddle on their lowest proposed path": 3, "with an estimated top": 3, "dropped, since a fragment of theirs falls apart by itself": 1, "left out for want of a value": 1}, "layers": 4, "left_out": ["H2* + Cl* → HCl* + H*"]}, "how_steps_are_given": "Each functional's list is the reaction energy and the barrier (electronic, in eV), and log10 of the rate constant per second at 200, 300 and 400 °C. All are for the bare face, and count from reactants that lie apart, so crowding changes them. A rate is the constant times each reactant's coverage, and a landing's is for one site at its dose's pressure. The bonds and the prefactor are rev-vdW-DF2's, and the prefactor goes with the electronic barrier at 300 °C. The lists of fastest steps rank only scissions, chosen transfers and desorption, and not additions or most other reverse steps, which may be faster.", "cycle": {"simulation": "rev-vdW-DF2's at 400 °C", "outcome": "no growth of W, with solid W17O47 favoured", "route": "A closed route for one unit of film, which doesn't run at any useful rate. It's pieced together from the commonest steps in any of that simulation's cycles, with a preference for taking up a co-reactant and for ordinary by-products. On balance this route takes up no O2.", "net": {"reaction": "WCl6(g) + 3 H2(g) → W(s) + 6 HCl(g)", "electronic energy, and free energy at 200, 300 and 400 °C with each gas at 1 bar, in eV": {"rev-vdW-DF2": [1.27, -0.3, -0.63, -0.95], "r²SCAN+rVV10": [1.15, -0.43, -0.75, -1.07], "optB88-vdW": [1.68, 0.11, -0.22, -0.54], "RPBE": [0.75, -0.82, -1.15, -1.47]}, "agreement": "The functionals agree on the sign at 300 °C, where they differ by up to 0.93 eV, or 135% of its mean size.", "by_other_methods": {"about": "Enthalpy at 298 K, partly from measurement. The gases and the solid's free atoms are in each method, in Gaussians, with rev-vdW-DF2's vibrations. The atoms condense by their elements' measured enthalpies of sublimation (CRC Handbook, 2000), and a compound forms from its elements in rev-vdW-DF2. It has no spin–orbit coupling, whose lowering of a heavy atom would put deposition further downhill. No rate or simulation uses it. Against the tabulated enthalpies of 12 reductions of gaseous halides and oxides by H₂, the mean absolute error was 0.46 eV (20% of the mean size) in ωB97M-V, 0.55 (23%) in ωB97M(2) and 0.35 (15%) in CCSD(T). So ωB97M-V missed our pass mark (0.5 eV and 15%). On the 26 reactions by which the slabs' methods were checked, the mean absolute error was 0.72 eV (21% of the mean size) in ωB97M-V, 0.85 (25%) in ωB97M(2) and 0.32 (9.4%) in CCSD(T). On the 3 that burn ligands, the mean absolute error was 1.68 eV (2.7% of the mean size) in ωB97M-V, 1.68 (2.7%) in ωB97M(2) and 0.32 (2.1%) in CCSD(T) (on the 1 that gave a value). No scored case had Rh or Ir.", "enthalpy_at_25_°C_eV": {"CCSD(T)": -0.17, "ωB97M-V": -0.52, "ωB97M(2)": 0.25}}}, "doses": [{"dose": "WCl6", "sum": "WCl6(g) + 6 H* → W(s) + 6 HCl(g)", "steps": [{"step": "WCl6(g) → WCl6*", "rev-vdW-DF2": [-3.15, 0.0, 3.6, 3.6, 3.5], "r²SCAN+rVV10": [-3.8, 0.0, 3.6, 3.6, 3.5], "optB88-vdW": [-3.18, 0.0, 3.6, 3.6, 3.5], "RPBE": [-1.64, 0.0, 3.6, 3.6, 3.5]}, {"step": "WCl6* → WCl5* + Cl*", "rev-vdW-DF2": [-3.97, 0.14, 11.3, 11.6, 11.7], "r²SCAN+rVV10": [-4.12, 0.13, 11.4, 11.7, 11.8], "optB88-vdW": [-3.73, 0.11, 11.7, 11.9, 12.0], "RPBE": [-3.22, 0.0, 13.0, 13.1, 13.0], "bonds_at_the_saddle": "W–Cl 3.34 Å", "log10_prefactor": 12.8}, {"step": "WCl5* → WCl4* + Cl*, with no saddle by assumption", "note": "Many starts of WCl5* fell apart as they relaxed on the learned potential PET-MAD, so the simulation lets it split and rejoin with no saddle, beside any path that has one. DFT didn't test that.", "reaction_energy_eV": {"rev-vdW-DF2": -0.87, "r²SCAN+rVV10": -0.96, "optB88-vdW": -0.84, "RPBE": -0.74}}, {"step": "WCl4* → WCl3* + Cl*", "note": "In DFT further bonds parted beyond its top.", "rev-vdW-DF2": [-0.52, 0.02, 12.6, 12.6, 12.6], "r²SCAN+rVV10": [-0.58, 0.0, 12.8, 12.8, 12.8], "optB88-vdW": [-0.53, 0.03, 12.5, 12.5, 12.6], "RPBE": [-0.84, 0.07, 12.1, 12.2, 12.3], "bonds_at_the_saddle": "W–Cl 2.79 Å", "log10_prefactor": 12.8}, {"step": "WCl3* → WCl2* + Cl*", "rev-vdW-DF2": [-0.89, 0.41, 8.5, 9.3, 9.8], "r²SCAN+rVV10": [-1.0, 0.43, 8.3, 9.1, 9.6], "optB88-vdW": [-0.84, 0.41, 8.5, 9.3, 9.8], "RPBE": [-0.68, 0.56, 6.9, 7.9, 8.6], "bonds_at_the_saddle": "W–Cl 2.46 Å", "log10_prefactor": 12.8}, {"step": "WCl2* → WCl* + Cl*", "rev-vdW-DF2": [0.08, 0.74, 5.3, 6.7, 7.7], "r²SCAN+rVV10": [-0.05, 0.8, 4.7, 6.2, 7.3], "optB88-vdW": [0.09, 0.75, 5.3, 6.7, 7.7], "RPBE": [-0.1, 0.79, 4.8, 6.3, 7.3], "bonds_at_the_saddle": "W–Cl 3.09 Å", "log10_prefactor": 13.2}, {"step": "WCl* → W* + Cl*", "rev-vdW-DF2": [-0.03, 0.47, 7.5, 8.4, 9.0], "r²SCAN+rVV10": [-0.03, 0.55, 6.6, 7.6, 8.3], "optB88-vdW": [0.03, 0.49, 7.3, 8.2, 8.8], "RPBE": [0.32, 0.77, 4.3, 5.7, 6.7], "bonds_at_the_saddle": "W–Cl 2.92 Å", "log10_prefactor": 12.5}, {"step": "Cl* + H* → HCl*", "times": "6", "rev-vdW-DF2": [2.37, 2.38, -10.8, -6.2, -2.9], "r²SCAN+rVV10": [2.64, 2.66, -13.6, -8.5, -4.9], "optB88-vdW": [2.32, 2.33, -10.2, -5.7, -2.5], "RPBE": [2.18, 2.19, -8.7, -4.5, -1.5], "bonds_at_the_saddle": "Cl–H 1.32 Å", "log10_prefactor": 14.8}, {"step": "HCl* → HCl(g)", "times": "6", "rev-vdW-DF2": [0.34, 0.34, 10.9, 11.4, 11.7], "r²SCAN+rVV10": [0.43, 0.43, 10.0, 10.6, 11.1], "optB88-vdW": [0.35, 0.35, 10.8, 11.3, 11.6], "RPBE": [-0.07, 0.0, 13.0, 13.1, 13.1], "log10_prefactor": 14.4}, {"step": "W* → W(s)", "reaction_energy_eV": {"rev-vdW-DF2": -1.3, "r²SCAN+rVV10": -1.36, "optB88-vdW": -1.22, "RPBE": -1.2}}]}, {"dose": "H2", "sum": "3 H2(g) → 6 H*", "steps": [{"step": "H2(g) → H2*", "times": "3", "rev-vdW-DF2": [-0.43, 0.0, 5.8, 5.7, 5.7], "r²SCAN+rVV10": [-0.58, 0.0, 5.8, 5.7, 5.7], "optB88-vdW": [-0.37, 0.0, 5.8, 5.7, 5.7], "RPBE": [-0.25, 0.0, 5.8, 5.7, 5.7]}, {"step": "H2* → 2 H*", "times": "3", "rev-vdW-DF2": [-1.03, 0.04, 13.0, 13.1, 13.0], "r²SCAN+rVV10": [-1.21, 0.02, 13.0, 13.1, 13.1], "optB88-vdW": [-1.0, 0.06, 12.9, 12.9, 12.9], "RPBE": [-1.01, 0.05, 13.0, 13.0, 13.0], "bonds_at_the_saddle": "H–H 1.05 Å", "log10_prefactor": 13.4}]}]}, "competing_reactions": {"fastest_steps_of_each_reactant_and_ligand": {"WCl6*": [{"step": "WCl6* → WCl4* + 2 Cl*, with no saddle by assumption", "note": "Many starts of WCl6* fell apart as they relaxed on the learned potential PET-MAD, so the simulation lets it split and rejoin with no saddle, beside any path that has one. DFT didn't test that.", "reaction_energy_eV": {"rev-vdW-DF2": -4.83, "r²SCAN+rVV10": -5.08, "optB88-vdW": -4.57, "RPBE": -3.95}}, {"step": "WCl6* → WCl5* + Cl*", "values": "as above"}, {"step": "WCl6* + H* → WCl5* + HCl*", "note": "Its top isn't a converged saddle, but is held where a learned potential's was. In DFT further bonds parted beyond its top.", "rev-vdW-DF2": [-1.59, 7.3, 8.2, 8.9], "r²SCAN+rVV10": [-1.48, 0.39, 8.5, 9.2, 9.8], "optB88-vdW": [-1.42, 0.52, 7.1, 8.1, 8.8], "RPBE": [-1.04, 0.42, 8.2, 9.0, 9.6], "log10_prefactor": 12.7}, {"step": "WCl6* → WCl6(g)", "rev-vdW-DF2": [3.15, 3.15, -17.0, -11.4, -7.4], "r²SCAN+rVV10": [3.8, 3.8, -24.0, -17.1, -12.3], "optB88-vdW": [3.18, 3.18, -17.4, -11.7, -7.7], "RPBE": [1.64, 1.64, -1.0, 1.9, 3.8], "log10_prefactor": 16.3}], "O2*": [{"step": "O2* → 2 O*, with no saddle by assumption", "note": "Many starts of O2* fell apart as they relaxed on the learned potential PET-MAD, so the simulation lets it split and rejoin with no saddle, beside any path that has one. DFT didn't test that.", "reaction_energy_eV": {"rev-vdW-DF2": -6.97, "r²SCAN+rVV10": -7.58, "optB88-vdW": -6.98, "RPBE": -6.43}}, {"step": "O2* → 2 O*", "rev-vdW-DF2": [-6.97, 0.11, 11.4, 11.6, 11.7], "r²SCAN+rVV10": [-7.58, 0.09, 11.6, 11.8, 11.9], "optB88-vdW": [-6.98, 0.1, 11.5, 11.6, 11.8], "RPBE": [-6.43, 0.18, 10.6, 10.9, 11.2], "bonds_at_the_saddle": "O–O 1.30 Å", "log10_prefactor": 12.5}, {"step": "O2* → O2(g)", "rev-vdW-DF2": [1.62, 1.62, -0.9, 2.0, 4.0], "r²SCAN+rVV10": [1.41, 1.41, 1.3, 3.8, 5.5], "optB88-vdW": [1.65, 1.65, -1.2, 1.7, 3.7], "RPBE": [1.17, 1.17, 3.9, 5.9, 7.3], "log10_prefactor": 16.2}], "H2*": [{"step": "H2* → 2 H*", "values": "as above"}, {"step": "H2* → H2(g)", "rev-vdW-DF2": [0.43, 0.43, 10.3, 11.0, 11.5], "r²SCAN+rVV10": [0.58, 0.58, 8.8, 9.7, 10.4], "optB88-vdW": [0.37, 0.37, 11.0, 11.5, 11.9], "RPBE": [0.25, 0.25, 12.2, 12.6, 12.8], "log10_prefactor": 14.8}]}, "the_precursor_alone": {"about": "One dose and purge of the precursor on the clean face at 400 °C, in rev-vdW-DF2's simulation.", "gases_given_off_less_taken_up_per_nm2": {"WCl6(g)": -16, "WCl5(g)": 14, "Cl2(g)": 6.8, "WCl4(g)": 0.17}, "left_on_each_nm2": {"Cl*": 10}, "doubt": "For its gases to leave at 400 °C, the model's crowding has to weaken their binding: WCl5's by at least 3.1 eV and Cl2's by at least 3.4 eV. On a real face they may stay, or react in another way.", "one_of_its_routes": "WCl6(g) → WCl5(g) + 1/2 Cl2(g)", "steps": [{"step": "WCl6(g) → WCl6*", "values": "as above"}, {"step": "WCl6* → WCl5* + Cl*", "values": "as above"}, {"step": "WCl5* → WCl5(g)", "rev-vdW-DF2": [5.7, 5.7, -41.7, -31.3, -24.0], "r²SCAN+rVV10": [6.14, 6.14, -46.4, -35.2, -27.3], "optB88-vdW": [5.54, 5.54, -40.0, -29.9, -22.8], "RPBE": [3.6, 3.6, -19.3, -12.8, -8.3], "log10_prefactor": 18.8}, {"step": "2 Cl* → Cl2(g)", "times": "1/2", "note": "No minimum was found for Cl2*, whose pieces stand for it.", "rev-vdW-DF2": [5.7, 5.7, -43.9, -33.5, -26.2], "r²SCAN+rVV10": [6.27, 6.27, -50.1, -38.6, -30.5], "optB88-vdW": [5.64, 5.64, -43.4, -33.0, -25.8], "RPBE": [4.76, 4.76, -34.0, -25.3, -19.2], "log10_prefactor": 16.6}]}, "by_thermodynamics": {"about": "Each reactant's most favourable overall reaction by itself or with the film, whatever its rate, among the calculated solids and this network's gases, by rev-vdW-DF2's free energy at 300 °C.", "WCl6": {"reaction": "W(s) + WCl6(g) → 2 WCl3(s)", "electronic energy, and free energy at 200, 300 and 400 °C with each gas at 1 bar, in eV": {"rev-vdW-DF2": [-1.17, -0.21, -0.03, 0.16], "r²SCAN+rVV10": [-1.44, -0.48, -0.29, -0.11], "optB88-vdW": [-1.47, -0.32, -0.14], "RPBE": [0.65, 1.61, 1.8, 1.98]}}, "O2": {"reaction": "0.7234 W(s) + O2(g) → 0.04255 W17O47(s)", "electronic energy, and free energy at 200, 300 and 400 °C with each gas at 1 bar, in eV": {"rev-vdW-DF2": [-6.19, -5.28, -5.1, -4.92], "r²SCAN+rVV10": [-6.32, -5.42, -5.24, -5.06], "optB88-vdW": [-6.47, -5.56, -5.38, -5.2], "RPBE": [-5.42, -4.51, -4.33, -4.15]}, "agreement": "The functionals agree on the sign at 300 °C, where they differ by up to 1.05 eV, or 21% of its mean size."}, "H2": "none"}, "decomposition_in_the_gas": {"method": "Single points in Gaussian bases in our DFT code, on PBE0-D3(BJ) structures, for the single steps that a search with the learned potential OrbMol-v2 found likeliest. Saddles have transition-state theory's rates, and bonds that break without one a ceiling, from rejoining at every collision. The rates are for 10 Pa of the vapour in 100 Pa of N2, and are forward ones alone, so less is lost where the products rejoin. Surfaces, chains and routes of several steps aren't counted, and can be far faster. Against 5 measured rates of silanes' and aluminium alkyls' eliminations at high pressure, the rates were off by a mean factor of 18.1 in ωB97M-V, 19.8 in PBE0-D3(BJ) and 86.0 in r²SCAN-D4. As free-energy barriers, in ωB97M-V, 8 differences between them of over 0.2 eV (0.68 on average) were 29% off, and 100% had the right sign. So ωB97M-V missed our pass mark (tenfold, with differences under 50% off and 85% right in sign). No transition metal's rate was checked, nor the slowing at low pressure. These rates aren't in the simulation.", "WCl6": {"fastest_at_400_°C": "WCl6 → WCl5 + Cl", "log10 of a ceiling on the calculated channels' forward rate per second at 200, 300 and 400 °C": {"ωB97M-V": [-2.4, 0.5, 2.3], "PBE0-D3(BJ)": [-5.5, -1.7, 0.7], "r²SCAN-D4": [-8.5, -4.0, -1.0], "ωB97M(2)": [-4.7, -1.1, 1.1], "CCSD(T)": [-3.7, -0.4, 1.6]}}, "O2": {"fastest_at_400_°C": "O2 → 2 O", "log10 of a ceiling on the calculated channels' forward rate per second at 200, 300 and 400 °C": {"ωB97M-V": [-48.3, -38.7, -32.0], "PBE0-D3(BJ)": [-49.1, -39.4, -32.5], "r²SCAN-D4": [-51.4, -41.2, -34.1], "ωB97M(2)": [-47.9, -38.4, -31.7], "CCSD(T)": [-45.8, -36.6, -30.2]}}, "H2": {"fastest_at_400_°C": "H2 → 2 H", "log10 of a ceiling on the calculated channels' forward rate per second at 200, 300 and 400 °C": {"ωB97M-V": [-39.8, -31.6, -25.8], "PBE0-D3(BJ)": [-38.0, -30.1, -24.5], "r²SCAN-D4": [-39.4, -31.3, -25.6], "ωB97M(2)": [-39.8, -31.6, -25.8], "CCSD(T)": [-40.2, -31.9, -26.1]}}}}, "simulated_growth": {"about": "Simulated every 25 °C. Growth is the metal's atoms a nm² in the last cycle, and counts from 0.15. It's unlimited, as in chemical vapour deposition, if it's over 30 or if a dose of the precursor by itself still deposits over a quarter as much after 200 to 1,900 s of it, on the shared steps, which lack any traps or routes that this cycle's add. That deposit may then still be changing, by tenfold or more. What one reactant deposits otherwise is named at about that share, and etching is a net loss of the metal. Such rates assume an endless supply of gas. Self-limited growth needn't be saturated, since the cycle may clear the residues that stop a reactant by itself. A window is where growth is self-limited, the metal's share of the deposit is within 9 at.% of the film's, the precursor doesn't go on depositing with its residues, and no foreign solid is named. One is named only if it's favoured at the end of every dose (in unlimited growth, of the precursor's), among the elements and the incomplete set of compounds, nearly all binary, that were calculated. The face also has to hold over one atom a nm² of each of its foreign elements, even if only in whole ligands, so a solid may be favoured within a window too. Of several, the one that gains most for each of its atoms is named, though another may be more stable. All four functionals put every checked deposition from a halide, a carbonyl or RuO4 too far uphill, by about half of its enthalpy's mean size, so a lack of growth, or etching, may be false even where they agree.", "doubt": "WCl5 leaves as fast as its vapour pressure in the model allows at 50 °C in optB88-vdW. That rate is an upper bound, and the pressure can be several powers of ten off, so any etching, onset or end of growth there is unsure. Near or below the simulated amounts of O*, DFT's layers rebuild the face or react, so their saturation is unsure, and a real face may go on reacting.", "rev-vdW-DF2": {"outcomes": {"50 to 475 °C": "no growth of W, with solid W17O47 favoured", "500 to 650 °C": "no growth of W"}, "°C": [100, 150, 200, 250, 300, 350, 400], "W in a cycle": [0, 0, 0, 0, 0, 0, 0], "W from the precursor alone": [0, 0, 0, 0, 0, 0, 0], "at_400_°C_where_the_cycles_give_no_growth": {"left_on_each_nm2": {"O*": 14}}}, "r²SCAN+rVV10": {"outcomes": {"50 °C": "no growth of W, with solid W17O47 favoured", "75 °C": "no growth of W, with solid WO3 favoured", "100 °C": "no growth of W, with solid W17O47 favoured", "125 °C": "no growth of W, with solid WO3 favoured", "150 to 475 °C": "no growth of W, with solid W17O47 favoured", "500 to 650 °C": "no growth of W"}, "°C": [100, 150, 200, 250, 300, 350, 400], "W in a cycle": [0, 0, 0, 0, 0, 0, 0], "W from the precursor alone": [0, 0, 0, 0, 0, 0, 0], "at_400_°C_where_the_cycles_give_no_growth": {"left_on_each_nm2": {"O*": 14}}}, "optB88-vdW": {"outcomes": {"50 to 550 °C": "no growth of W, with solid W17O47 favoured", "575 to 650 °C": "no growth of W"}, "°C": [100, 150, 200, 250, 300, 350, 400], "W in a cycle": [0, 0, 0, 0, 0, 0, 0], "W from the precursor alone": [0, 0, 0, 0, 0, 0, 0], "at_400_°C_where_the_cycles_give_no_growth": {"left_on_each_nm2": {"O*": 14}}}, "RPBE": {"outcomes": {"50 to 175 °C": "no growth of W, with solid WO3 favoured", "200 to 475 °C": "no growth of W, with solid W17O47 favoured", "500 to 625 °C": "no growth of W", "650 °C": "etching"}, "°C": [100, 150, 200, 250, 300, 350, 400], "W in a cycle": [0, 0, 0, 0, 0, 0, 0], "W from the precursor alone": [0, 0, 0, 0, 0, -0.012, -0.24], "at_400_°C_where_the_cycles_give_no_growth": {"left_on_each_nm2": {"O*": 14}}}, "rev-vdW-DF2, if every adsorbate crowds every other": {"50 to 650 °C": "no growth of W, with solid W17O47 favoured"}, "rev-vdW-DF2, if a metal atom can join or leave the film with one halogen, as at a kink": {"50 to 475 °C": "no growth of W, with solid W17O47 favoured", "500 to 625 °C": "no growth of W", "650 °C": "etching"}}, "one_simulated_cycle": {"about": "Cycle 3 of rev-vdW-DF2's simulation at 400 °C, on each nm². Only the largest amounts are given.", "doses": [{"dose": "WCl6", "gases_given_off_less_taken_up": {}, "left_after_its_purge": {"O*": 14}}, {"dose": "O2", "gases_given_off_less_taken_up": {"O2(g)": -2.6}, "left_after_its_purge": {"O*": 19}}, {"dose": "H2", "gases_given_off_less_taken_up": {"H2(g)": -5.2, "H2O(g)": 5.2}, "left_after_its_purge": {"O*": 14}}]}, "simulated_window_up_to_400_°C": {"rev-vdW-DF2": "none", "r²SCAN+rVV10": "none", "optB88-vdW": "none", "RPBE": "none", "agreement": "No functional has one.", "rev-vdW-DF2, if every adsorbate crowds every other": "none", "rev-vdW-DF2, if the steps whose tops weren't found have no barrier": "none", "rev-vdW-DF2, if a metal atom can join or leave the film with one halogen, as at a kink": "none"}}